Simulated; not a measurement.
{"formula": "Fe2Co4GaSi", "space_group": "R-3m", "property": "plasma frequency and Fermi velocity", "method": {"name": "r²SCAN", "program": "The DFT code and BoltzTraP2 26.3.1", "known_error": "In our tests on 28 metals, its plasma frequencies missed the measured ones by 13% in the median and were mostly too high, most of all in the magnets Fe and FeSn, at 1.7 and 2.6 times the measured."}, "notes": ["BoltzTraP2 interpolated the bands from 4925 irreducible k-points. The sums over the Fermi surface are at 300 K, without spin–orbit coupling. The plasma frequency is Drude's, unscreened. All electrons are taken to have one mean free path λ, which isn't calculated. Correlations that make electrons heavier are left out.", "These are the figures of the magnetic order that is given, and can change much with that order.", "The remaining notes are on the crystal's structure and ground state.", "r²SCAN can give a metal moments that are too large, or that the real one lacks, and can choose the wrong order."], "values": {"plasma_frequency_eV": 5.46, "rms_fermi_velocity_1e5_m_per_s": 8.8, "resistivity_times_mean_free_path_1e-16_ohm_m2": 14.9, "lowest_plasma_frequency_eV": 4.97, "highest_plasma_frequency_eV": 5.69, "resistivity_times_mean_free_path_along_best_axis_1e-16_ohm_m2": 13.8, "resistivity_times_mean_free_path_along_worst_axis_1e-16_ohm_m2": 17.7, "spin_polarisation_of_current_percent": 100}, "structure": {"cell": {"a": 3.982, "c": 19.518}, "sites": [["Fe", "6c", 0, 0, 0.2505], ["Co", "6c", 0, 0, 0.1276], ["Co", "6c", 0, 0, 0.3779], ["Ga", "3a", 0, 0, 0], ["Si", "3b", 0, 0, 0.5]], "relaxed_in": "r²SCAN", "starting_structure": "a calculated one from the Materials Project"}, "ground_state": {"method": "r²SCAN", "program": "dft", "energy_above_hull_meV_per_atom": 0, "magnetic_order": "ferromagnetic"}, "notes_on_the_results": {"notes": ["The plasma frequency is 5.69 eV in the ab plane and 4.97 along c, with a root mean square of 5.46.", "The resistivity times λ is 13.8 × 10⁻¹⁶ Ω m² in the ab plane and 17.7 along c, with a harmonic mean of 14.9.", "The mean plasma frequency is 5.46 eV for the majority spin and 0.00 eV for the minority spin, which add in squares. In these sums the two spins have 0.16 and 0.00 states per eV and atom. With one relaxation time, the current's spin polarisation is 100%, in favour of the majority spin."]}, "run_times": {"this_property": ["r²SCAN single point with band energies, 21 runs (8 atoms, 1,323 k-points, spin-polarised): from 13 s (bands at 98 k-points) to 37 s (bands at 547 k-points) on 16 vCPUs (AMD EPYC), summing to 7.8 min.", "BoltzTraP2, band interpolation and Boltzmann transport, 4 runs (8 atoms, 10 bands): from 25 s (266 irreducible k-points) to 49 s (1,794 irreducible k-points) on 4 vCPUs (AMD EPYC), summing to 2.1 min.", "BoltzTraP2, band interpolation and Boltzmann transport (8 atoms, 10 bands, 4,925 irreducible k-points): 2.2 min on 32 vCPUs (AMD EPYC).", "Together these used 3.4 vCPU-hours."]}}